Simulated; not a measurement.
{"formula": "Ag2FeF8", "space_group": "P-3m1", "property": "Bader charges", "method": {"name": "r²SCAN+U (U = 2.5 eV on Fe), with Bader's analysis of the density", "program": "our DFT code", "known_error": "In our tests on over 100 crystals, our DFT code's and VASP's mean charges of an element differed by 0.01 e in the median, and by about 0.3 e at most, in perchlorates, where our DFT code's match a calculation with all the electrons."}, "notes": ["A Bader charge is not an oxidation state: in a salt it's usually smaller, and in an alloy it also counts how the atoms share the space.", "Our own script averages the atoms' charges, and gives any maximum of the density on a bond between two like atoms of a non-metal or metalloid to those atoms.", "Electrons between the atoms, as in an electride, count as an atom's unless the density has a maximum there.", "The remaining notes are on the crystal's structure and ground state.", "r²SCAN+U can choose the wrong magnetic order, or give one to a crystal that really has none."], "caution": "The crystal's structure or ground state is in some doubt; see the notes after the results.", "structure": {"cell": {"a": 6.439, "c": 4.159}, "sites": [["Ag", "2d", "1/3", "2/3", 0.251], ["Fe", "1a", 0, 0, 0], ["F", "2d", "1/3", "2/3", 0.7497], ["F", "6i", 0.1396, 0.8604, 0.242]], "relaxed_in": "r²SCAN+U (U = 2.5 eV on Fe)", "starting_structure": "a calculated one from the Alexandria database"}, "values": {"mean_charges_e": {"Ag": 1.35, "Fe": 2.22, "F": -0.62}, "mean_basin_volumes_Å3": {"Ag": 16.8, "Fe": 6.5, "F": 13.7}}, "ground_state": {"method": "r²SCAN+U", "program": "our DFT code", "energy_above_hull_meV_per_atom": 147, "magnetic_order": "antiferromagnetic"}, "notes_on_the_results": {"notes": ["The remaining notes are on the crystal's structure and ground state.", "The crystal comes out as a metal with its U, which suits insulators: a U favours moments, and an order of charges or orbitals that would open a gap can be missed."]}, "run_times": {"this_property": ["Our DFT code, r²SCAN+U single point with Bader charges (22 atoms, 384 k-points, spin-polarised): 61 s on 16 vCPUs (AMD EPYC)."]}}